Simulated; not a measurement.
{"formula": "CuMg2AlSe4", "space_group": "I-42m", "property": "point defect", "of": {"defect": "Zn on Cu's site"}, "method": {"name": "HSE06 supercell at one k-point, with the atoms held where r²SCAN left them after a search in PBEsol, and corrected for its size", "program": "VASP 6.6.1, with our DFT code for the band gap and the permittivities, and pydefect 0.10.1 for the correction", "known_error": "Twenty donors' levels were 0.13 eV from measured ones on average, but the eight deeper than 0.1 eV were 0.3 off and the worst 1.2."}, "notes": ["Charges from +1 to −1 were calculated, in a supercell of 48 atoms whose images lie 10.8 Å apart. There, at one mean-value k-point, away from Γ, VASP relaxed eleven defect structures with PBEsol, and then, with r²SCAN, the best at each charge that the defect held. A relaxation stops, often at its first step in the second functional, once it is predicted to gain under 4 meV more in the first or 8 meV in the second, and that gain is counted. One that runs out of steps may have up to 50 meV left. The size correction (after Kumagai and Oba) uses a static permittivity of 7.5 to 7.7 by axis.", "Only the nearest neighbours are listed, so longer bonds may be left out.", "The remaining notes are on the crystal's structure and ground state.", "r²SCAN puts Cu's and Ag's filled d levels too high, so such a compound's gap is typically 0.6 to 1.1 eV too narrow, and can close."], "caution": "Some of these results are doubtful; see the notes after them.", "values": {"host_band_gap_eV": 2.72, "stable_charges": [1, 0], "transition_levels": [{"charges": "+1/0", "above_valence_band_eV": 2.67, "below_conduction_band_eV": 0.04, "kind": "shallow donor"}]}, "structure": {"cell": {"a": 5.767, "c": 11.493}, "sites": [["Cu", "2a", 0, 0, 0], ["Mg", "4d", 0, 0.5, 0.25], ["Al", "2b", 0, 0, 0.5], ["Se", "8i", 0.2457, 0.2457, 0.3844]], "relaxed_in": "r²SCAN", "starting_structure": "a calculated one from the Alexandria database"}, "ground_state": {"method": "r²SCAN", "program": "our DFT code", "energy_above_hull_meV_per_atom": 18, "magnetic_order": "none"}, "notes_on_the_results": {"notes": ["VASP then ran HSE06 on three of the defect's structures and on the perfect cell, with the atoms held. Those are the states that were stable in r²SCAN or might become so, and the hybrid hasn't tested any other charge. The valence-band top is the perfect cell's highest level, moved by r²SCAN's step from its k-point to the true top, and the gap of 2.7 eV is HSE06's by our DFT code.", "As the Fermi level rises through the gap, the defect's charge goes from +1 to 0. (+1/0) is shallow: no deeper state of its electron was found, and a hydrogen-like model with a calculated band mass of 0.19 free-electron masses binds it by roughly 0.045 eV. No negative state was found to be stable in the gap (though −1 misses by only 0.01 eV).", "Counting from the valence-band top, the study from r²SCAN's energies, in the same gap, has (+1/−1) at 2.60 eV.", "At a charge of +1, it has 4 Se at 2.50 Å, where Cu had 4 Se at 2.46 Å.", "A shallow level's depth isn't the hybrid's own, since the model takes its mass and permittivity from the study in r²SCAN. HSE06 often makes so wide a gap too narrow, by a few tenths of an eV or, in the widest, by over 2 eV, so levels may lie further from one edge or both than is given, and one just inside the true gap may be missed."]}, "run_times": {"this_property": ["Our DFT code, r²SCAN single point (8 atoms, 75 k-points): 10 s on 4 vCPUs (AMD EPYC).", "Our DFT code, HSE06 single point with band energies (8 atoms, 75 k-points, bands at 2 k-points): 40 s on 16 vCPUs (AMD EPYC).", "Our DFT code, r²SCAN single point with band energies (8 atoms, 5×5×5 k-mesh, bands at 4 k-points): 11 s on 4 vCPUs (AMD EPYC).", "Our DFT code, r²SCAN DFPT Γ-point phonons, permittivity and Born charges with their ground state (8 atoms, 75 k-points, further k-points of its own for the field's response): 34 s on 16 vCPUs (AMD EPYC).", "pydefect, finite-size charge corrections, 13 runs: 2 to 4 s each on 4 vCPUs, summing to 31 s.", "Its runs, timed or not, include those on the perfect crystal, and the semilocal search for the defect's structures."]}}